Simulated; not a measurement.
{"step": "MoO(C2H4)Cl3* → MoOCl3* + C2H4*", "face": "Mo(110)", "about": "Part of a network of reactions for the thermal atomic layer deposition of Mo on itself. The slab was cut from the crystal at rev-vdW-DF2's lattice (a = 3.149 Å), and is 6.7 Å thick, with its lowest 50% of atoms held. In rev-vdW-DF2's tests of this slab with Cl, CO and an adatom, a finer k-mesh than the energies' moved an energy of adsorption by up to 0.03 eV (1.5%), a wider cell (where the site was the same) by 0.02 eV (0.8%), and more held layers by 0.02 eV (0.9%), where the percentages are of those energies' mean size. ", "method": "Plane-wave PAW DFT in our DFT code. rev-vdW-DF2 made the structures and vibrations, from starts that learned potentials proposed, and r²SCAN+rVV10, optB88-vdW and RPBE are single points on those structures. optB88-vdW is close kin to rev-vdW-DF2, so their agreement shows little, and RPBE has no dispersion, so it binds large fragments too weakly. A star marks what is adsorbed. Each fragment is alone in its cell on a clean face, where a film that grows is crowded and rough. Energies are electronic, with no zero-point energy unless they say so. The slab is Mo64, with its lowest 32 atoms held, in a cell of 1.12 nm² by 25 Å, with a dipole correction. Its k-mesh is 2×2 shifted for structures and 3×3 for energies, which are extrapolated from a Gaussian smearing of 0.2 eV. Each energy had a search for lower electronic states. rev-vdW-DF2's also tested for a magnet, and the other methods have spin only where it found one. Wavenumbers are with the slab held still, so by the reduced mass the stretch of a bond to one of its atoms is too low, by up to about half where that atom is much the lighter. Reactants and products are each at their lowest found, and apart, from runs that aren't among those timed here. For a metal complex that any cycle doses, a whole silane, H2, O2, O3 and N2O, that is only among the forms in which it lands from the gas. Atoms count as bonded within 1.22 times the sum of their covalent radii plus 0.1 Å, and hollows of different stacking aren't told apart.", "search": "The learned potential PET-MAD began 32 scans, and refined the lowest, which it also tried at 24 other places. Another learned potential climbed from 32 copies of the lowest tops. DFT tried 4 of the lowest paths, and a lower one may exist. Moves between sites and conformers are taken to be faster than the step. One calculator jumped between all these structures, which is the likely cause of any warning on its trajectory's energy.", "known_errors": ["Against 15 barriers of small molecules on Ru, Rh, Ir and NiAl, derived from measurements (three are those of functionals that match molecular beams, one of them RPBE), the mean absolute error was 0.41 eV (46% of the mean size) in rev-vdW-DF2, 0.50 (55%) in r²SCAN+rVV10, 0.35 (39%) in optB88-vdW and 0.16 (18%) in RPBE. On average rev-vdW-DF2 put the 7 from the gas 0.56 eV (77%) too low, the 5 splittings on the surface 0.29 eV (31%) too low and the 3 recombinations 0.28 eV (22%) too high. In rev-vdW-DF2, 29 differences between them of over 0.2 eV (0.87 on average) were 58% off, and 86% had the right sign. So rev-vdW-DF2 missed our pass mark (0.2 eV and 25%, with differences under 50% off and 85% right in sign). RPBE met it. Trends between faces are barely tested. No measured case had a halogen, a precursor or a large ligand, or was on Mo or a silicide.", "In all 26 whole reactions that were checked against tabulated enthalpies (of metal halides, carbonyls and RuO₄), all four methods put the way from the gaseous precursor to the film too far uphill, by a mean 1.6 to 1.9 eV a molecule (47% to 57% of the mean size). Their spread doesn't show this error, and how it's shared among the steps is unknown.", "A random 162 steps were searched again on PET-MAD alone, about three times as hard and from another seed. In rev-vdW-DF2 its top was over 0.1 eV lower (about 14% of a typical barrier) in 24, and that much higher in 11. Only 10 of the lower ones were converged saddles that lead to the products, and those were at most 0.5 eV lower.", "As a test of the program alone, VASP made r²SCAN+rVV10 single points on the same structures for 1099 steps of smaller fragments without spin. Its barriers differed from our DFT code's by a mean 0.004 eV (0.6% of their mean size), and by at most 0.03."], "outcome": "On the lowest proposed path DFT couldn't converge this step's saddle, so the barrier is only an estimate, which may be too high or too low. The top is no stationary point: DFT relaxed it with its reacting coordinates held where PET-MAD's path was highest, and with springs on any other bond within the adsorbate that was about to part. Its distances from the slab were held too, as a first relaxation slid away from that point or was otherwise unsound. ", "reaction_energy_eV": {"rev-vdW-DF2": -0.85, "r²SCAN+rVV10": -0.97, "optB88-vdW": -0.73, "RPBE": -0.59, "range": "0.38 eV, 48% of their mean size (0.24 eV without RPBE)", "signs": "agree"}, "in_rev-vdW-DF2": {"apart": {"MoO(C2H4)Cl3*": "Mo to 4 Mo; Cl to 2 Mo (×2); Cl to 3 Mo; O to 3 Mo", "MoOCl3*": "Mo to 4 Mo; Cl to 3 Mo; Cl to 2 Mo (×2); O to 3 Mo", "C2H4*": "C to 2 Mo; H to 1 Mo (×2); C to 3 Mo"}, "at_the_top": {"bonds_to_the_slab_Å": {"Mo1–Mo(s)": [2.45, 2.6, 2.83], "Cl8–Mo(s)": [2.52, 2.68], "Cl9–Mo(s)": [2.53, 2.62], "Cl10–Mo(s)": [2.54, 2.69, 2.76], "O11–Mo(s)": [2.0, 2.12]}, "own_bonds_Å": {"C2–C5": 1.33, "Mo1–Cl8": 2.54, "Mo1–Cl9": 2.48, "Mo1–Cl10": 2.56, "Mo1–O11": 2.05}, "bader_charge_e": -2.0, "bader_charges_e": {"Mo1": 0.88, "C2": -0.04, "C5": -0.05, "Cl8": -0.62, "Cl9": -0.58, "Cl10": -0.6, "O11": -1.06}, "work_function_eV": {"clean": 4.84, "with_it": 4.43}, "d_band_centre_of_the_bonded_atoms_when_clean_eV": -0.21, "largest_move_of_a_slab_atom_Å": 0.15, "wavenumbers_cm-1": "13 30 55 63 72 76 94 104 107 124 129 159 174 186 213 232 235 255 267 434 446 810 922 933 1021 1202 1329 1418 1624 3021 3040 3092 3125"}}, "run_times": ["a search for a fragment's poses with the learned potential PET-MAD (75 atoms): 817 s on 16 vCPUs (AMD EPYC).", "a search for a step's saddles with the learned potential PET-MAD (75 atoms): 2,163 s on 16 vCPUs (Intel Xeon).", "rev-vdW-DF2 search for a saddle and its ends in our DFT code, with the learned potential PET-MAD choosing the steps, 3 runs (75 atoms): 1,696 to 3,717 s each on 16 vCPUs (AMD EPYC, Intel Xeon).", "rev-vdW-DF2 relaxation of a slab in our DFT code (64 atoms): 29 s on 16 vCPUs (AMD EPYC).", "rev-vdW-DF2 single point on a slab in our DFT code, with a search for lower electronic states, 3 runs (64 to 75 atoms): 20 to 415 s each on 16 vCPUs (AMD EPYC).", "r²SCAN+rVV10 single point on a slab in our DFT code, with a search for lower electronic states, 2 runs (64 to 75 atoms): 166 to 531 s each on 16 vCPUs (AMD EPYC, Intel Xeon).", "optB88-vdW single point on a slab in our DFT code, with a search for lower electronic states, 2 runs (64 to 75 atoms): 41 to 73 s each on 16 vCPUs (AMD EPYC).", "RPBE single point on a slab in our DFT code, with a search for lower electronic states, 2 runs (64 to 75 atoms): 45 to 99 s each on 16 vCPUs (AMD EPYC, Intel Xeon).", "searches for saddles and their ends with a learned potential, and not DFT (75 atoms): 35 s on one shared H100.", "rev-vdW-DF2 relaxation of a held top in our DFT code, with the learned potential PET-MAD choosing the steps (75 atoms): 90 s on 16 vCPUs (Intel Xeon).", "rev-vdW-DF2 force constants of an adsorbate by finite differences in our DFT code, 2 runs (75 atoms): 929 to 1,627 s each on 16 vCPUs (Intel Xeon)."]}